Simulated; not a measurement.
{"step": "CH3C(O)CHCHCHCH* → CH3C(O)CHCHCHC* + H*", "face": "Ru(0001)", "about": "Part of a network of reactions for the thermal atomic layer deposition of Ru on itself. The slab was cut from the crystal at rev-vdW-DF2's lattice (a = 2.711, c = 4.276 Å), and is 6.4 Å thick, with its lowest 50% of atoms held. In rev-vdW-DF2's tests of this slab with Cl, CO and an adatom, a finer k-mesh than the energies' moved an energy of adsorption by up to 0.01 eV (0.5%), a wider cell (where the site was the same) by 0.01 eV (0.6%), and more held layers by 0.07 eV (3.3%), where the percentages are of those energies' mean size.", "method": "Plane-wave PAW DFT in our DFT code. rev-vdW-DF2 made the structures and vibrations, from starts that learned potentials proposed, and r²SCAN+rVV10, optB88-vdW and RPBE are single points on those structures. optB88-vdW is close kin to rev-vdW-DF2, so their agreement shows little, and RPBE has no dispersion, so it binds large fragments too weakly. A star marks what is adsorbed. Each fragment is alone in its cell on a clean face, where a film that grows is crowded and rough. Energies are electronic, with no zero-point energy unless they say so. The slab is Ru64, with its lowest 32 atoms held, in a cell of 1.02 nm² by 25 Å, with a dipole correction. Its k-mesh is 2×2 shifted for structures and 3×3 shifted for energies, which are extrapolated from a Gaussian smearing of 0.2 eV. Each energy had a search for lower electronic states. rev-vdW-DF2's also tested for a magnet, and the other methods have spin only where it found one. Wavenumbers are with the slab held still, so by the reduced mass the stretch of a bond to one of its atoms is too low, by up to about half where that atom is much the lighter. Reactants and products are each at their lowest found, and apart, from runs that aren't among those timed here. Atoms count as bonded within 1.22 times the sum of their covalent radii plus 0.1 Å, and hollows of different stacking aren't told apart.", "search": "The learned potential PET-MAD began 18 scans and 40 guesses with the bonds half made, and refined the lowest, which it also tried at 24 other places. Another learned potential climbed from 32 copies of the lowest tops. DFT tried 4 of the lowest paths, and a lower one may exist. Moves between sites and conformers are taken to be faster than the step. One calculator jumped between all these structures, which is the likely cause of any warning on its trajectory's energy.", "known_errors": ["Against 15 barriers of small molecules on Ru, Rh, Ir and NiAl, derived from measurements (three are those of functionals that match molecular beams, one of them RPBE), the mean absolute error was 0.41 eV (46% of the mean size) in rev-vdW-DF2, 0.50 (55%) in r²SCAN+rVV10, 0.35 (39%) in optB88-vdW and 0.16 (18%) in RPBE. On average rev-vdW-DF2 put the 7 from the gas 0.56 eV (77%) too low, the 5 splittings on the surface 0.29 eV (31%) too low and the 3 recombinations 0.28 eV (22%) too high. In rev-vdW-DF2, 29 differences between them of over 0.2 eV (0.87 on average) were 58% off, and 86% had the right sign. So rev-vdW-DF2 missed our pass mark (0.2 eV and 25%, with differences under 50% off and 85% right in sign). RPBE met it. Trends between faces are barely tested. No measured case had a halogen, a precursor or a large ligand, or was on Mo or a silicide.", "A random 162 steps were searched again on PET-MAD alone, about three times as hard and from another seed. In rev-vdW-DF2 its top was over 0.1 eV lower (about 14% of a typical barrier) in 24, and that much higher in 11. Only 10 of the lower ones were converged saddles that lead to the products, and those were at most 0.5 eV lower.", "As a test of the program alone, VASP made r²SCAN+rVV10 single points on the same structures for 1099 steps of smaller fragments without spin. Its barriers differed from our DFT code's by a mean 0.004 eV (0.6% of their mean size), and by at most 0.03."], "outcome": "The top is a saddle that was converged on DFT's forces, with a negative curvature along its mode. DFT relaxations from its two sides gave the structures before and after it. Those could stop at 0.05 eV/Å, so either may be a shelf and no true minimum.", "top_above_the_reactants_eV": {"rev-vdW-DF2": 0.25, "r²SCAN+rVV10": 0.23, "optB88-vdW": 0.31, "RPBE": 0.32, "range": "0.09 eV, 32% of their mean size (0.08 eV without RPBE)"}, "reaction_energy_eV": {"rev-vdW-DF2": -0.35, "r²SCAN+rVV10": -0.38, "optB88-vdW": -0.33, "RPBE": -0.31, "range": "0.07 eV, 20% of their mean size (0.05 eV without RPBE)", "signs": "agree"}, "rates": {"about": "By transition-state theory, at kT/h over the highest in free energy of the top and the two sides, with no tunnelling, diffusion or count of equivalent paths. Where two fragments meet, a constant is per site, and is to be multiplied by both coverages. The adsorbate's atoms vibrate harmonically on a rigid slab, with imaginary modes and those under 50 cm⁻¹ raised to that, which understates the entropy of what is loosely bound.", "°C": [200, 300, 400], "forward": {"rev-vdW-DF2_zero_point_change_to_the_top_eV": -0.11, "rev-vdW-DF2_prefactor_over_the_top_at_300_°C_per_s": "4.9e+12", "log10_rate_constant_per_s": {"rev-vdW-DF2": [11.2, 11.5, 11.7], "r²SCAN+rVV10": [11.4, 11.7, 11.9], "optB88-vdW": [10.5, 11.0, 11.3], "RPBE": [10.5, 10.9, 11.2], "range": [0.9, 0.8, 0.7], "range_without_RPBE": [0.9, 0.7, 0.6]}}, "backward": {"rev-vdW-DF2_zero_point_change_to_the_top_eV": -0.07, "rev-vdW-DF2_prefactor_over_the_top_at_300_°C_per_s": "9.7e+12", "log10_rate_constant_per_s": {"rev-vdW-DF2": [7.3, 8.3, 9.0], "r²SCAN+rVV10": [7.2, 8.2, 9.0], "optB88-vdW": [6.8, 7.9, 8.7], "RPBE": [7.0, 8.1, 8.8], "range": [0.5, 0.4, 0.3], "range_without_RPBE": [0.5, 0.4, 0.3]}}}, "in_rev-vdW-DF2": {"apart": {"CH3C(O)CHCHCHCH*": "C to 3 Ru; C to 1 Ru (×2); C to 2 Ru; H to 1 Ru; O to 1 Ru", "CH3C(O)CHCHCHC*": "C to 3 Ru; C to 1 Ru (×4); O to 2 Ru", "H*": "H to 3 Ru"}, "along_the_path": {"before": {"eV_against_the_top_on_the_structures_mesh": -0.27, "parting_C1–H2_Å": 1.16, "bonded": "C to 3 Ru; H to 1 Ru (×2); C to 1 Ru (×2); C to 2 Ru; O to 1 Ru"}, "top": {"eV_against_the_top_on_the_structures_mesh": 0.0, "parting_C1–H2_Å": 1.58, "bonded": "C to 3 Ru; H to 1 Ru; C to 1 Ru (×3); C to 2 Ru; O to 1 Ru"}, "after": {"eV_against_the_top_on_the_structures_mesh": -0.54, "parting_C1–H2_Å": 3.13, "bonded": "C to 3 Ru; H to 3 Ru; C to 1 Ru (×2); C to 2 Ru; H to 1 Ru; O to 1 Ru"}}, "at_the_top": {"bonds_to_the_slab_Å": {"C1–Ru(s)": [2.02, 2.04, 2.1], "H2–Ru(s)": [1.68], "C3–Ru(s)": [2.16], "C5–Ru(s)": [2.33, 2.45], "C7–Ru(s)": [2.25], "C9–Ru(s)": [2.51], "O14–Ru(s)": [2.07]}, "own_bonds_Å": {"C1–C3": 1.44, "C3–C5": 1.45, "C5–C7": 1.45, "C7–C9": 1.43, "C9–C10": 1.51, "C9–O14": 1.32}, "bader_charge_e": -1.04, "bader_charges_e": {"C1": -0.43, "C3": -0.08, "C5": -0.15, "C7": -0.11, "C9": 0.64, "C10": 0.0, "O14": -1.07}, "work_function_eV": {"clean": 5.3, "with_it": 4.44}, "d_band_centre_of_the_bonded_atoms_when_clean_eV": -1.46, "largest_move_of_a_slab_atom_Å": 0.13, "wavenumbers_cm-1": "799i 86 116 133 175 237 269 304 317 374 403 433 468 484 538 550 572 622 779 802 868 950 977 982 1049 1126 1132 1178 1199 1296 1319 1351 1369 1412 1437 1787 2544 2764 2938 3034 3039 3055", "structure_Å": "C1 0.00 0.00 1.33; H2 1.30 -0.79 1.78; C3 -1.08 -0.52 2.14; H4 -0.95 -1.38 2.81; C5 -2.39 0.06 1.92; H6 -2.43 1.19 1.97; C7 -3.62 -0.64 2.25; H8 -3.53 -1.63 2.72; C9 -4.90 -0.03 2.28; C10 -6.06 -0.76 2.90; H11 -7.00 -0.64 2.30; H12 -5.87 -1.83 3.05; H13 -6.30 -0.28 3.87; O14 -5.08 1.26 2.06; Ru(s) 0.02 1.58 0.07; Ru(s) 1.37 -0.88 0.10; Ru(s) -1.39 -0.89 0.03; Ru(s) -2.71 1.54 0.00; Ru(s) -4.11 -0.90 0.07; Ru(s) -5.42 1.49 0.04"}}, "run_times": ["a search for a fragment's poses with the learned potential PET-MAD (78 atoms): 648 s on 16 vCPUs (Intel Xeon).", "a search for a step's saddles with the learned potential PET-MAD (78 atoms): 668 s on 16 vCPUs (Intel Xeon).", "rev-vdW-DF2 search for a saddle and its ends in our DFT code, with the learned potential PET-MAD choosing the steps, 2 runs (78 atoms): 641 to 704 s each on 16 vCPUs (AMD EPYC).", "rev-vdW-DF2 relaxation of a slab in our DFT code (64 atoms): 29 s on 16 vCPUs (AMD EPYC).", "rev-vdW-DF2 single point on a slab in our DFT code, with a search for lower electronic states, 3 runs (64 to 78 atoms): 18 to 442 s each on 16 vCPUs (AMD EPYC, Intel Xeon).", "r²SCAN+rVV10 single point on a slab in our DFT code, with a search for lower electronic states, 2 runs (64 to 78 atoms): 115 to 302 s each on 16 vCPUs (AMD EPYC).", "optB88-vdW single point on a slab in our DFT code, with a search for lower electronic states, 2 runs (64 to 78 atoms): 35 to 345 s each on 16 vCPUs (AMD EPYC, Intel Xeon).", "RPBE single point on a slab in our DFT code, with a search for lower electronic states, 2 runs (64 to 78 atoms): 31 to 129 s each on 16 vCPUs (AMD EPYC, Intel Xeon).", "searches for saddles and their ends with a learned potential, and not DFT (78 atoms): 27 s on one shared H100.", "rev-vdW-DF2 force constants of an adsorbate by finite differences in our DFT code, 3 runs (78 atoms): 437 to 1,259 s each on 16 vCPUs (AMD EPYC, Intel Xeon)."]}